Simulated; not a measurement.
{"formula": "Mg6PtGa", "space_group": "I4/mmm", "property": "relaxed structure and formation energy", "method": {"name": "r²SCAN", "program": "our DFT code", "known_error": "On alloys and other crystals with few anions or none in our tests, it missed measured formation enthalpies by 0.05 eV per atom and volumes by 1.5% on average. Its competing phases and elements may have used any of our builds. Put on one zero, their energies agreed within 0.13 meV per atom in nine of ten, but about one magnetic run in fifty ended in another state."}, "notes": ["A learned potential took the relaxation's first steps, and DFT finished it. No distortion of lower symmetry was looked for, except any that an order of spins or orbitals brings, so the crystal may be unstable against one.", "The values with spin–orbit coupling rest on a further run, with no atom moved. All the others leave it out. In our tests on six compounds, our DFT code and VASP differed by 0.01 eV per atom on average in the coupling's effect on the formation energy.", "The hull is built from a list of measured and predicted phases of these elements, in the same method. Most of those were relaxed by a learned potential and then loosely by DFT, which in a few left the potential's cell as it was.", "In our tests the cohesive energies of 22 transition metals missed by 0.4 eV per atom on average, and a compound carries its elements' errors in proportion.", "The states at the Fermi level are averaged over about 0.1 eV.", "A label such as Mg1 counts that element's sites, in the structure's order.", "The formation energy is relative to hcp Mg, fcc Pt and α-Ga.", "Our list of phases has no other structure of this formula, so none was compared."], "values": {"formation_energy_eV_per_atom": -0.273, "energy_above_hull_meV_per_atom": 99, "cohesive_energy_eV_per_atom": 2.62, "band_gap_eV": 0.0, "states_at_fermi_level_per_eV_per_atom": 0.3, "unenhanced_sommerfeld_coefficient_mJ_per_K2_per_mol_of_atoms": 0.7, "density_g_per_cm3": 4.42, "volume_Å3_per_atom": 19.29, "magnetic_order": "none", "formation_energy_with_spin_orbit_eV_per_atom": -0.262, "band_gap_with_spin_orbit_eV": 0.0, "states_at_fermi_level_with_spin_orbit_per_eV_per_atom": 0.29, "dimensions_of_bonding": 3, "is_polar": false, "nearest_neighbours_Å": {"Mg–Ga": 2.79, "Mg–Pt": 2.79, "Mg–Mg": 2.99}, "neighbours": {"Mg1": "12 Mg (4 at 3.03, 4 at 3.13 and 4 at 3.33 Å) and 1 Pt at 3.41 Å", "Mg2": "2 Pt at 2.79 Å, 2 Ga at 2.79 Å and 9 Mg at 2.99 to 3.33 Å", "Pt": "10 Mg (8 at 2.79 and 2 at 3.41 Å) and 4 Ga at 3.33 Å", "Ga": "8 Mg at 2.79 Å [cube]"}, "lowest_mixture_of_other_formulas": [{"formula": "Mg3Pt", "space_group": "P6_3cm", "share_of_atoms": 0.5, "formation_energy_eV_per_atom": -0.62, "structure_is_from": "the Materials Project"}, {"formula": "Mg5Ga2", "space_group": "Ibam", "share_of_atoms": 0.438, "formation_energy_eV_per_atom": -0.142, "structure_is_from": "the Materials Project"}, {"formula": "Mg", "share_of_atoms": 0.062}], "energy_above_that_mixture_meV_per_atom": 99}, "structure": {"cell": {"a": 4.705, "c": 13.943}, "sites": [["Mg", "4e", 0, 0, 0.2446], ["Mg", "8g", 0, 0.5, 0.1073], ["Pt", "2a", 0, 0, 0], ["Ga", "2b", 0, 0, 0.5]], "relaxed_in": "r²SCAN", "before_relaxation": {"source": "a calculated one from the Alexandria database", "space_group": "I4/mmm", "cell": {"a": 4.53, "c": 15.587}, "sites": [["Mg", "4e", 0, 0, 0.2497], ["Mg", "8g", 0, 0.5, 0.1055], ["Pt", "2a", 0, 0, 0], ["Ga", "2b", 0, 0, 0.5]]}}, "notes_on_the_results": {"notes": ["No moments survive from a start with parallel spins."]}, "run_times": {"relaxation_and_ground_state": ["The learned potential PET-MAD, first guess at the structure, which DFT may not use (8 atoms): 16 s on 4 vCPUs (AMD EPYC).", "Our DFT code, r²SCAN single point, 4 runs (8 atoms): from 7 s (576 k-points) to 13 s (75 k-points, spin-polarised) on 4 vCPUs, summing to 37 s.", "Our DFT code, r²SCAN relaxation, 2 runs (8 atoms, 243 k-points): 7 s (2 steps) and 24 s (6 steps) on 4 vCPUs (Intel Xeon).", "Our DFT code, r²SCAN relaxation (8 atoms, 576 k-points, 9 steps): 11 s on 16 vCPUs (Intel Xeon).", "Our DFT code, r²SCAN single point with band energies (8 atoms, 288 k-points, bands at 153 k-points): 17 s on 4 vCPUs (Intel Xeon).", "Our DFT code, r²SCAN single point with density of states (8 atoms, 147 k-points, 1,176-point k-mesh for the density of states): 11 s on 4 vCPUs (Intel Xeon).", "Our DFT code, r²SCAN+SOC single point with density of states (8 atoms, 147 k-points, 1,176-point k-mesh for the density of states): 10 s on 16 vCPUs (AMD EPYC).", "Together these used 13 vCPU-minutes."]}}